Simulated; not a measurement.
{"material": "amorphous Hf₅₉Zr₃₄Si₇ oxide", "family": "amorphous high-κ oxides", "design": {"base": "Hf", "second": "Zr", "second_percent": 34, "third": "Si", "third_percent": 7, "fourth": null, "fourth_percent": 0, "nitrogen": 0}, "nominal_atomic_percent": {"Hf": 19.67, "O": 66.67, "Si": 2.33, "Zr": 11.33}, "method": "One cell of this glass, which learned potentials quenched from the melt and DFT then relaxed. One cell's values scatter about the glass's. Springs kept the hot anions from pairing. So fast a quench leaves more disorder than a real glass has, and the composition may really crystallise or unmix. VASP then calculated the cells in r²SCAN+rVV10 at one k-point, without spin. A cell counts as relaxed if no force is over 0.15 eV/Å. A learned potential proposes how the ions follow a strain or a field, and directions in which it slides are pinned. That can leave one cell's modulus a fifth too high. The moduli are Voigt's averages, an upper bound. Neighbours are counted within 1.32 times the cation's usual distance to its three nearest anions, and their means are over the cations. The mean bond length averages each kind of bond's median. The formation energy is from the elements' crystals and molecules, whose runs had their own cutoff and k-meshes, with no correction. The electrons' responses are plain r²SCAN's. The spectrum is of independent electrons on a finer mesh, with the empty bands raised by HSE06's shift. Tauc's line is fitted where α is 30,000 to 200,000 per cm, and no gap is given where it ends well below the cells' lowest transitions. The index is at 633 nm, from ε∞ in a finite field, with that spectrum's dispersion.", "check_against_measurements": {"summary": "Against measurements on dense films and bulk glasses of oxides and oxynitrides, this method's mean error, and its root-mean-square error in a change, were: density 1% low and 5% (45 cases); Young's modulus 18% low and 21% (29 cases); index 1% high and 3% (34 cases); dielectric constant κ 3% low and 37% (76 cases); Tauc gap 13% low and 23% (31 cases, and 1 with no value). Over amorphous materials of all sorts, they were 1% high and 2% for 50 bond lengths, and 1% high and 13% for 53 coordination numbers. No formation energy or thermal conductivity was compared.", "properties": {"density": {"bar": "met", "least_change_taken_as_resolved": "12%"}, "Young's modulus": {"bar": "missed, with an error in a change of 21% (23% among films), against a bar of 11% and 64% for predicting no change", "least_change_taken_as_resolved": "26%"}, "refractive index": {"bar": "missed, with an error in a change of 4.1% among films, against a bar of 3.5% and 19% for predicting no change", "least_change_taken_as_resolved": "7%"}, "dielectric constant κ": {"bar": "missed, with an error in a change of 37% (45% among films), against a bar of 15% and 90% for predicting no change", "least_change_taken_as_resolved": "57%"}, "Tauc gap": {"bar": "missed, with an error in a change of 23%, against a bar of 9% and 39% for predicting no change", "least_change_taken_as_resolved": "26%"}, "mean bond length": {"bar": "missed, with an error in a change of 2.7% among films, against a bar of 2% and 22% for predicting no change", "least_change_taken_as_resolved": "4%"}, "mean coordination number": {"bar": "missed, with an error in a change of 13% (15% among films), against a bar of 10% and 69% for predicting no change", "least_change_taken_as_resolved": "17%"}}}, "known_limit": "In the comparison with measurements, five of nine films with much La or Zr had a calculated κ of 1.6 to 1.8 times the measured one, though two of LaLuO₃ had a third too little. So a rise in κ that comes from adding either may not be real.", "atoms_in_the_cell": {"Hf": 20, "O": 66, "Si": 2, "Zr": 11}, "density_g_per_cm3": 7.728, "youngs_modulus_gpa": 141.306, "mean_coordination": 6.182, "mean_bond_length_angstrom": 2.09, "formation_energy_ev_per_atom": -3.657, "static_dielectric_constant": 19.439, "refractive_index": 2.098, "tauc_gap_ev": 5.293, "bulk_modulus_gpa": 127.388, "shear_modulus_gpa": 53.723, "electronic_dielectric_constant": 4.267, "hse06_gap_between_levels_at_gamma_ev": 5.222, "failures": [], "structure_from_the_learned_potential": {"cubic_cell_side_angstrom": 10.71, "positions_angstrom": {"Hf": [[0.306, 10.395, 0.495], [7.937, 0.262, 10.108], [6.264, 7.984, 8.66], [2.893, 4.584, 3.837], [1.424, 1.524, 3.162], [3.924, 9.979, 7.466], [4.194, 6.299, 0.66], [4.519, 9.734, 0.032], [7.244, 8.55, 5.779], [4.654, 8.637, 3.775], [10.393, 3.167, 0.11], [2.729, 1.954, 5.98], [2.328, 7.584, 5.731], [1.776, 7.91, 9.507], [4.5, 5.218, 6.715], [9.081, 2.604, 3.566], [9.071, 7.856, 1.455], [7.372, 5.452, 0.036], [6.801, 10.679, 2.773], [5.844, 2.867, 1.681]], "O": [[5.832, 6.848, 10.301], [6.409, 4.949, 5.148], [5.681, 4.87, 1.11], [0.554, 10.242, 2.542], [4.496, 1.319, 6.944], [1.915, 1.117, 0.986], [10.608, 3.871, 8.891], [8.483, 3.015, 7.711], [7.794, 5.379, 8.591], [2.142, 0.365, 7.116], [9.628, 4.041, 4.918], [7.713, 2.049, 5.274], [3.85, 3.924, 8.399], [8.657, 7.021, 10.327], [3.816, 6.134, 4.938], [6.012, 9.516, 7.257], [5.649, 1.645, 3.264], [10.34, 7.06, 2.821], [3.086, 8.241, 0.664], [9.075, 9.697, 0.515], [6.041, 3.597, 7.213], [10.575, 2.834, 2.183], [9.025, 10.478, 8.468], [1.322, 10.02, 9.563], [3.024, 6.165, 9.793], [2.783, 0.807, 4.354], [10.354, 5.623, 6.801], [1.616, 3.173, 4.55], [4.863, 4.13, 3.232], [4.21, 8.643, 9.057], [2.584, 5.954, 7.12], [7.368, 3.615, 2.972], [0.505, 9.077, 5.544], [6.458, 9.526, 10.219], [6.161, 7.45, 4.485], [0.626, 6.229, 9.434], [7.994, 7.873, 7.63], [10.527, 1.215, 4.405], [9.822, 1.31, 10.555], [8.591, 0.783, 2.967], [4.271, 2.51, 0.279], [6.806, 1.219, 0.918], [8.296, 9.051, 2.937], [4.124, 0.461, 9.42], [4.874, 7.092, 2.415], [7.725, 6.362, 1.947], [1.627, 3.239, 7.184], [5.507, 6.721, 7.363], [6.825, 1.211, 8.617], [0.483, 8.228, 0.664], [6.116, 9.942, 4.486], [8.793, 7.399, 5.119], [10.239, 1.325, 6.946], [3.904, 8.867, 5.724], [2.593, 5.721, 2.009], [10.601, 8.325, 8.379], [1.353, 6.158, 4.426], [2.594, 8.392, 3.664], [5.057, 9.785, 2.03], [6.532, 3.573, 9.703], [2.732, 3.015, 2.321], [2.197, 8.583, 7.56], [8.808, 4.166, 0.458], [4.004, 3.519, 5.483], [1.811, 3.496, 10.563], [8.56, 10.12, 5.705]], "Si": [[7.256, 3.898, 8.257], [2.728, 2.537, 0.782]], "Zr": [[5.991, 3.044, 4.874], [6.238, 5.779, 3.279], [0.39, 10.063, 7.452], [9.55, 6.677, 8.417], [1.584, 7.434, 2.304], [8.164, 0.965, 7.034], [10.378, 3.372, 6.865], [10.061, 6.016, 4.776], [1.908, 4.721, 8.702], [9.88, 9.985, 4.101], [4.97, 2.252, 8.792]]}}, "structure_relaxed_by_dft": {"cubic_cell_side_angstrom": 10.69, "positions_angstrom": {"Hf": [[0.298, 10.377, 0.483], [7.922, 0.282, 10.101], [6.285, 7.995, 8.671], [2.877, 4.575, 3.838], [1.424, 1.503, 3.149], [3.93, 9.961, 7.452], [4.179, 6.28, 0.657], [4.488, 9.725, 0.033], [7.216, 8.521, 5.774], [4.637, 8.624, 3.771], [10.382, 3.173, 0.105], [2.726, 1.941, 5.963], [2.317, 7.574, 5.72], [1.773, 7.894, 9.493], [4.53, 5.23, 6.683], [9.068, 2.586, 3.562], [9.039, 7.846, 1.448], [7.349, 5.448, 0.032], [6.775, 10.662, 2.774], [5.836, 2.871, 1.687]], "O": [[5.812, 6.836, 10.28], [6.371, 4.945, 5.161], [5.665, 4.864, 1.116], [0.562, 10.213, 2.523], [4.502, 1.323, 6.909], [1.922, 1.109, 0.976], [10.583, 3.863, 8.865], [8.467, 2.988, 7.689], [7.79, 5.364, 8.569], [2.143, 0.354, 7.092], [9.611, 4.022, 4.91], [7.698, 2.027, 5.257], [3.857, 3.941, 8.385], [8.611, 7.035, 10.289], [3.833, 6.139, 4.904], [6.028, 9.529, 7.257], [5.636, 1.649, 3.269], [10.311, 7.108, 2.848], [3.072, 8.22, 0.656], [9.043, 9.688, 0.523], [6.032, 3.588, 7.197], [10.562, 2.819, 2.177], [8.999, 10.453, 8.462], [1.336, 10.008, 9.543], [3.019, 6.167, 9.757], [2.799, 0.794, 4.332], [10.371, 5.616, 6.783], [1.597, 3.151, 4.553], [4.856, 4.12, 3.235], [4.216, 8.634, 9.041], [2.588, 5.942, 7.079], [7.362, 3.614, 2.975], [0.506, 9.007, 5.532], [6.438, 9.524, 10.211], [6.136, 7.44, 4.473], [0.618, 6.207, 9.436], [7.996, 7.865, 7.615], [10.511, 1.195, 4.393], [9.801, 1.316, 10.534], [8.581, 0.765, 2.955], [4.267, 2.51, 0.283], [6.795, 1.223, 0.93], [8.256, 9.025, 2.936], [4.114, 0.47, 9.389], [4.864, 7.09, 2.395], [7.704, 6.356, 1.937], [1.628, 3.2, 7.189], [5.512, 6.748, 7.346], [6.805, 1.218, 8.612], [0.463, 8.213, 0.657], [6.102, 9.923, 4.488], [8.735, 7.338, 5.112], [10.211, 1.302, 6.927], [3.908, 8.841, 5.724], [2.592, 5.709, 2.002], [10.59, 8.308, 8.378], [1.366, 6.129, 4.391], [2.588, 8.379, 3.66], [5.043, 9.771, 2.024], [6.523, 3.574, 9.692], [2.728, 3.009, 2.327], [2.202, 8.562, 7.55], [8.796, 4.17, 0.464], [3.974, 3.53, 5.476], [1.811, 3.505, 10.544], [8.56, 10.073, 5.691]], "Si": [[7.251, 3.882, 8.241], [2.722, 2.541, 0.782]], "Zr": [[5.967, 3.026, 4.874], [6.215, 5.775, 3.28], [0.389, 10.035, 7.435], [9.537, 6.659, 8.4], [1.578, 7.424, 2.302], [8.127, 0.932, 7.02], [10.359, 3.343, 6.847], [10.041, 5.996, 4.774], [1.907, 4.722, 8.659], [9.854, 9.945, 4.073], [4.953, 2.261, 8.777]]}}, "run_times": ["melt and quench on the learned potential PET-MAD-S 1.6 (with VASP's single points, to correct its pressure), 6 runs (99 to 102 atoms): 5,797 to 8,601 s each on 4 vCPUs (AMD EPYC).", "r²SCAN+rVV10 relaxation in VASP, 6 runs (99 to 102 atoms): 401 to 3,343 s each on 16 vCPUs (AMD EPYC, Intel Xeon).", "r²SCAN response to a field in VASP, 4 runs (99 to 102 atoms): 1,410 to 2,290 s each on 16 vCPUs (AMD EPYC, Intel Xeon).", "r²SCAN+rVV10 force constants in VASP, 4 runs (99 to 102 atoms): 709 to 990 s each on 16 vCPUs (AMD EPYC).", "r²SCAN+rVV10 elastic constants in VASP, 6 runs (99 to 102 atoms): 819 to 1,425 s each on 16 vCPUs (AMD EPYC, Intel Xeon).", "HSE06 levels in VASP, 4 runs (99 to 102 atoms): 185 to 441 s each on 16 vCPUs (AMD EPYC).", "r²SCAN optical spectrum in VASP, 4 runs (99 to 102 atoms): 811 to 1,499 s each on 16 vCPUs (AMD EPYC)."]}